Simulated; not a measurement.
{"formula": "NiP2TeO8", "space_group": "P-1", "property": "magnetic ordering temperature, exchange couplings and magnons", "method": {"name": "r²SCAN+U (U = 2.4 eV on Ni) fit to collinear orders' energies, with a classical Monte Carlo", "program": "The DFT code and UppASD 6.0.2", "known_error": "On oxides and fluorides with a U it was mostly too low, and came within a quarter of the measured ordering temperature for 7 of 9 in our first test but only 1 of 11 in a second, where it gave 0.1 to 2 times the measured one, and it was far too high for a ferromagnetic iodide."}, "notes": ["These values belong to the calculated collinear order, which may well not be the real one, and another order would have others.", "The couplings are from the energies of collinear orders, with the relaxed crystal held. 22 runs were made, in cells of up to 48 atoms. The k-meshes have 16 to 30 points.", "The model leaves out anisotropy, which can hold a collinear order against a small gain.", "The Curie–Weiss temperature is much rougher than an ordering temperature, and can have the wrong sign where couplings compete.", "A coupling's neighbours are the number of such pairs that an atom of its first site has, on average.", "With the same couplings, quantum spins S would have mean-field and Curie–Weiss temperatures (S + 1)/S times as large as these classical ones.", "With a U the couplings and magnons may still be too strong. Classical spins order too low, which can hide that in the temperature.", "The values leave out spin–orbit coupling.", "The remaining notes are on the crystal's structure and ground state.", "In our tests on oxides of divalent Mn or Ni, the gap in r²SCAN with a U was mostly too narrow, by up to 1.8 eV.", "r²SCAN+U can choose the wrong magnetic order, or give one to a crystal that really has none."], "caution": "Some of these results are doubtful; see the notes after them.", "values": {"neel_temperature_K": null, "mean_field_temperature_K": null, "curie_weiss_temperature_K": -1.2, "model_keeps_the_order": false, "magnon_bandwidth_meV": null, "mean_spins_with_what_they_induce_μB": {"Ni": 2.0}, "chief_couplings": [{"pair": "Ni–Ni", "distance_Å": 4.86, "neighbours": 2, "spins": "parallel", "J_meV": 0.06}, {"pair": "Ni–Ni", "distance_Å": 5.08, "neighbours": 1, "spins": "opposed", "J_meV": -0.13}, {"pair": "Ni–Ni", "distance_Å": 6.12, "neighbours": 1, "spins": "opposed", "J_meV": 0.0}, {"pair": "Ni–Ni", "distance_Å": 6.15, "neighbours": 1, "spins": "opposed", "J_meV": -0.05}, {"pair": "Ni–Ni", "distance_Å": 6.61, "neighbours": 1, "spins": "opposed", "J_meV": -0.01}, {"pair": "Ni–Ni", "distance_Å": 6.76, "neighbours": 1, "spins": "opposed", "J_meV": 0.0}, {"pair": "Ni–Ni", "distance_Å": 6.92, "neighbours": 2, "spins": "parallel", "J_meV": -0.1}, {"pair": "Ni–Ni", "distance_Å": 7.54, "neighbours": 1, "spins": "opposed", "J_meV": -0.01}, {"pair": "Ni–Ni", "distance_Å": 7.65, "neighbours": 1, "spins": "opposed", "J_meV": -0.01}, {"pair": "Ni–Ni", "distance_Å": 8.29, "neighbours": 2, "spins": "parallel", "J_meV": -0.01}]}, "structure": {"cell": {"a": 4.858, "b": 6.917, "c": 9.61, "alpha": 88.36, "beta": 84.18, "gamma": 87.67}, "sites": [["Ni", "2i", 0.0946, 0.1938, 0.2727], ["P", "2i", 0.1276, 0.7611, 0.4025], ["P", "2i", 0.3448, 0.7249, 0.9099], ["Te", "2i", 0.4041, 0.2754, 0.8026], ["O", "2i", 0.1425, 0.7654, 0.5569], ["O", "2i", 0.168, 0.2754, 0.6305], ["O", "2i", 0.185, 0.8904, 0.8455], ["O", "2i", 0.2612, 0.9359, 0.3193], ["O", "2i", 0.246, 0.5386, 0.8391], ["O", "2i", 0.2685, 0.6991, 0.0704], ["O", "2i", 0.3332, 0.5948, 0.3348], ["O", "2i", 0.3436, 0.2594, 0.1106]], "relaxed_in": "r²SCAN+U (U = 2.4 eV on Ni)", "starting_structure": "a calculated one from the Alexandria database"}, "ground_state": {"method": "r²SCAN+U", "program": "dft", "energy_above_hull_meV_per_atom": 57, "magnetic_order": "antiferromagnetic", "kind_of_order_is_decided_in_this_method": false}, "notes_on_the_results": {"notes": ["They are fitted to E = −Σ J e·e over pairs of unit vectors, so a positive J favours parallel spins. There are 11 couplings, out to 8.3 Å, which take in those of longer bonds. Of the couplings, 1 is too small to tell from none, and taken as none. The fit has no separate term for 2 bonds within that reach. The fit misses the energies by 0.00 meV per spin, where those energies span 0.45 meV per spin. One of the orders lies 0.17 meV per spin below the calculated order.", "All of one atom's couplings add up to: Ni +0.10 meV. In such a sum each counts as positive where it favours this order. In the model, parallel spins lie 0.20 meV per spin above this order, with the structure held.", "Cooled in UppASD, the model ends in another collinear order, 0.17 meV per spin below this order. That gain is 76.4% of the cooled state's energy. In that state the Ni–Ni pairs at 6.15 Å that are opposed in this order have a mean cosine of +1.00, and the Ni–Ni pairs at 6.92 Å that are parallel in this order have a mean cosine of −1.00.", "In a classical Monte Carlo (UppASD) the cooled state orders at 1.0 K, against 1.7 K in mean field. Since that state isn't the collinear order that was calculated, neither of its temperatures is given as a value.", "The remaining notes are on the crystal's structure and ground state.", "The magnetic order is undecided, since the lowest states are too close to rank with confidence."]}, "run_times": {"this_property": ["r²SCAN+U single point, 22 runs (spin-polarised): from 13 s (24 atoms, 30 k-points) to 29 s (48 atoms, 18 k-points) on 16 vCPUs (AMD EPYC), summing to 7.7 min.", "UppASD, classical Heisenberg Monte Carlo temperature scan with the model's ground state (2 spins and 13 couplings per cell, supercells of some thousands of spins): 20 s on 16 vCPUs (Intel Xeon).", "Together these used 2.1 vCPU-hours."]}}